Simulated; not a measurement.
{"formula": "La2CoSb4", "space_group": "P-4m2", "property": "orbital make-up of the electronic states", "method": {"name": "r²SCAN+rVV10, with Löwdin's projections of the states", "program": "our DFT code", "known_error": "In our tests on 61 crystals, our DFT code and VASP agreed within 0.05 eV on a centre and 1 point on a share nine times in ten, but another choice of orbitals often changes a share by 10 to 60% of itself, and typically moves a centre by 0.1 eV, or by 0.3 for an early metal's d and 0.7 for a metal's p."}, "notes": ["Our DFT code projects the states on free atoms' orbitals, made orthogonal by Löwdin's method, and our own script averages over energy, so counts and shares are approximate.", "A shell's centre is the mean energy of the middle 80% of its filled states, over all its element's atoms, and its marks are the means around their 10% and 90% points. Its count includes its share of the bonds, so a formally empty shell has one too.", "Energies are from the Fermi level, and states are counted down to −12 eV, or −17 for La 5d, Sb 5s and Sb 5p. A shell may have gaps between its marks, so its centre is a mean and needn't be a level. Weight in a distant band can pull a mark far out, and the centre too.", "Densities of states are of both spins, and are converged to about 5%, except beside narrow peaks and in dips. Those at the Fermi level are averaged over about 0.1 eV, so beside a steep edge they take in its tail.", "The rest of the states lies in shells that aren't named, such as most elements' outer s, or in no orbital, as between the atoms. Most metals' empty p shells aren't projected on, so their neighbours' counts and shares take in part of that weight.", "The d shell of La is wide enough to take in part of the neighbours' states, so its weight in the filled states and at the Fermi level can be too high.", "The f shell of La is empty in the free atom, so its count is mixed in from other states, and its weight in the filled states and at the Fermi level depends much on the projection.", "These states are calculated without spin–orbit coupling, which would split Sb 5p.", "The remaining notes are on the crystal's structure and ground state.", "r²SCAN puts the magnetic metals Cr, Fe and Co too low in energy beside many of their compounds, so one that has been made can seem unstable, most of all where that element is among its competing phases.", "r²SCAN+rVV10 can give a metal moments that are too large, or that the real one lacks, and can choose the wrong order."], "values": {"filled_shells": {"La 5d": {"electrons_per_atom": 2.2, "centre_eV": null, "lower_mark_eV": null, "upper_mark_eV": -0.6}, "La 4f": {"electrons_per_atom": 0.2, "centre_eV": -1.51, "lower_mark_eV": -4.9, "upper_mark_eV": -0.2}, "Co 3d": {"electrons_per_atom": 7.8, "centre_eV": -2.53, "lower_mark_eV": -3.9, "upper_mark_eV": -0.8}, "Sb 5s": {"electrons_per_atom": 1.6, "centre_eV": -9.17, "lower_mark_eV": -10.5, "upper_mark_eV": -5.7}, "Sb 5p": {"electrons_per_atom": 3.5, "centre_eV": -2.49, "lower_mark_eV": -5.0, "upper_mark_eV": -0.8}}, "states_at_the_fermi_level_per_eV_per_atom": 0.4, "mean_states_per_eV_per_atom_in_ranges_from_the_fermi_level": {"−1.5 to 0 eV": 0.75, "−0.3 to 0 eV": 0.4, "0 to 0.3 eV": 0.44, "0 to 1.5 eV": 0.45}, "shares_at_the_fermi_level_percent": {"Sb 5p": 43, "Co 3d": 23, "La 5d": 20, "La 4f": 6, "Sb 5s": 4, "the rest": 4}, "states_at_the_fermi_level_per_eV_per_atom_of_its_element": {"La 5d": 0.29, "La 4f": 0.08, "Co 3d": 0.66, "Sb 5s": 0.026, "Sb 5p": 0.3}}, "structure": {"cell": {"a": 4.422, "c": 9.895}, "sites": [["La", "2g", 0, 0.5, 0.2365], ["Co", "1a", 0, 0, 0], ["Sb", "1c", 0.5, 0.5, 0.5], ["Sb", "1d", 0, 0, 0.5], ["Sb", "2g", 0, 0.5, 0.8767]], "relaxed_in": "r²SCAN+rVV10", "starting_structure": "a calculated one from the Materials Project"}, "ground_state": {"method": "r²SCAN+rVV10", "program": "our DFT code", "energy_above_hull_meV_per_atom": 70, "magnetic_order": "antiferromagnetic"}, "notes_on_the_results": {"notes": ["Part of La 5d lies far down, among the s bands, which pull its lower mark down to −8.0 eV, and can pull its centre too, which comes out at −2.47 eV, so neither is given as a value.", "Within 1.5 eV of the Fermi level the density of states, per eV and atom and averaged over about 0.1 eV, is highest (1.15) at −1.40 eV. Within 1.5 eV of the Fermi level it is lowest (0.21) at +1.40 eV."]}, "run_times": {"this_property": ["Our DFT code, r²SCAN+rVV10 single point with density of states (14 atoms, 200 k-points, 960-point k-mesh for the density of states, spin-polarised): 5.3 min on 16 vCPUs (AMD EPYC)."]}}